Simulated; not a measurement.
{"formula": "Sc3MoB7", "space_group": "Cmcm", "property": "optical response and colour of a metal", "method": {"name": "r²SCAN", "program": "dft", "known_error": "In our tests on 21 metals, its reflectance near 633 nm missed the measured one by 4 percentage points in the median, but by 19 to 28 in copper, TiN and AuAl₂, and in an earlier test by 38 in VN."}, "notes": ["The spectrum is that of independent particles, without local fields or spin–orbit coupling. The free electrons' damping isn't calculated, but taken as 0.1 eV. The transitions between bands are smeared by 0.1 eV, and their lifetimes, which would smooth peaks and dips, are left out.", "A reflectance is a flat surface's at normal incidence, and the colour is that of its mirror reflection in daylight. They and ε are means over polarisations. The film is free-standing and has that mean ε, and the sunlight is AM1.5G. The sphere is far smaller than the wavelength, and a value for a range is a mean over photon energy.", "The lowest plasmon is taken as the first energy at which ε₁ rises through zero with an ε₂ under 2, or under 5 if that zero is sharp. The strongest peak of energy loss can lie far higher. Over 8 eV ε₁ often grazes zero, so the plasmon can be many eV wide, and another zero could have counted. Its energy hasn't been tested against measurement."], "caution": "The crystal's structure or ground state is in some doubt; see the notes after the results.", "values": {"unscreened_plasma_energy_of_free_electrons_eV": 1.86, "least_unscreened_plasma_energy_over_polarisations_eV": 1.57, "polarisation_of_plasmon_and_onset": "along a", "lowest_plasmon_eV": 20.32, "interband_onset_eV": null, "reflectance_percent": {"450 nm": 43, "550 nm": 45, "633 nm": 45, "650 nm": 46}, "permittivity_at_633_nm": {"ε1": 6.7, "ε2": 17}, "interband_ε2": {"0.5 eV": 57, "0.75 eV": 27, "1 eV": 29, "1.25 eV": 24, "1.5 eV": 17, "2 eV": 16, "3 eV": 14, "5 eV": 8.8}, "colour_CIELAB": {"L*": 73, "a*": 0, "b*": 2, "C*": 2}, "sunlight_absorbed_by_an_opaque_piece_percent": 51, "daylight_through_a_10_nm_film_percent": 28, "width_of_hyperbolic_range_eV": 0.0, "absorption_of_a_small_sphere_in_water_um2_per_um3": {"400 to 700 nm": 13, "700 to 1350 nm": 5.9}, "mean_interband_ε2_from_800_to_2500_nm": 28}, "structure": {"cell": {"a": 3.309, "b": 15.108, "c": 9.159}, "sites": [["Sc", "4c", 0, 0.2453, 0.25], ["Sc", "8f", 0, 0.1075, 0.5566], ["Mo", "4c", 0, 0.051, 0.25], ["B", "4c", 0, 0.444, 0.25], ["B", "8f", 0, 0.2714, 0.5329], ["B", "8f", 0, 0.3639, 0.6469], ["B", "8f", 0, 0.484, 0.5901]], "relaxed_in": "r²SCAN", "starting_structure": "a calculated one from the Alexandria database"}, "ground_state": {"method": "r²SCAN", "program": "dft", "energy_above_hull_meV_per_atom": 70, "magnetic_order": "none"}, "notes_on_the_results": {"notes": ["The free electrons' plasma energy is 1.86 eV (2.2 along a, 1.8 along b and 1.6 along c). The plasmon is given for light polarised along a, where the crystal conducts best. That polarisation's ε₁ first rises through zero at 0.18 eV, but with an ε₂ of 180 that is too damped to count as a plasmon. The lowest zero that is sharp, or has little loss, is the plasmon at 20.32 eV.", "For light polarised along a, the ε₂ of the transitions between bands is already over 1 at 0.3 eV, the lowest energy that is looked at, so no onset is given. A clear window, in which it stays under 1 just above the plasmon, is looked for only where the plasmon lies under 5 eV.", "At 633 nm, by axis, ε is 6.4 + 15i along a, 6.8 + 13i along b and 6.9 + 22i along c. Depending on the polarisation, it reflects 44% along a, 41% along b and 52% along c, a contrast of 11 points.", "The absorption of a small sphere of it in water has no strong, clear peak between 0.5 and 5 eV, but rises to 45 μm² per μm³ by 5 eV. The sphere's plasmon needs ε₁ near −3.5 and a small ε₂.", "From 6.97 eV to 8 eV, the highest that is looked at, ε₁ is negative for one polarisation and positive for another, and that is the widest of several such stretches. But to count as hyperbolic it has to be larger in size than ε₂ in both, and no such range is 0.05 eV wide. Within that stretch it comes nearest at 7.92 eV, where ε is −2.2 + 7.8i along a, 0.32 + 5.5i along b and 0.97 + 5.6i along c.", "The remaining notes are on the crystal's structure and ground state.", "The ground state's bands, in r²SCAN, touch or overlap only slightly, and that functional can close a real gap."]}, "run_times": {"this_property": ["r²SCAN single point with independent-particle optics (22 atoms, 270 k-points, 186 bands, k·p interpolation between the k-points): 45 s on 16 vCPUs (AMD EPYC)."]}}